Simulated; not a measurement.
{"formula": "C2H2CuN3", "space_group": "P-1", "property": "effective masses", "method": {"name": "r²SCAN+rVV10 without spin–orbit coupling or phonons, as the bare bands' conductivity masses, averaged over each edge's carriers at 300 K", "program": "The DFT code and BoltzTraP2 26.3.1"}, "notes": ["A carrier's mass is the harmonic mean over directions.", "The distance to the next band is the least at one k-point, among the states within 0.1 eV of the edge.", "Values are capped at 50 mₑ. A heavier mass is only rough, and the interpolation's noise can make it far too light.", "Coordinates of k are in the reciprocal axes of the conventional cell.", "The remaining notes are on the crystal's structure and ground state.", "The gap in r²SCAN+rVV10 is typically 20 to 30% too narrow, by our tests."], "caution": "Some of these results are doubtful; see the notes after them.", "values": {"electron_mass_mₑ": 1.7, "electron_masses_by_direction_mₑ": {"at 5° from [111]": 1.1, "at 6° from [1−10]": 1.8, "at 14° from [11−1]": 3.0}, "electron_mass_within_layers_mₑ": 1.7, "electron_density_of_states_mass_mₑ": 1.8, "effective_density_of_conduction_states_at_300_K_per_cm3": 6e+19, "conduction_bottom_at": "zone-boundary point k = (0.5, 0, 0.5)", "distance_to_the_next_conduction_band_eV": 0.2, "hole_mass_mₑ": 3.3, "hole_masses_by_direction_mₑ": {"at 22° from [1−11]": 2.2, "at 22° from [1−1−1]": 2.4, "at 17° from [110]": "over 50"}, "hole_mass_within_layers_mₑ": 2.2, "hole_density_of_states_mass_mₑ": 5.5, "effective_density_of_valence_states_at_300_K_per_cm3": 3.3e+20, "valence_top_at": "Γ", "distance_to_the_next_valence_band_eV": 0.03}, "structure": {"cell": {"a": 7.593, "b": 8.417, "c": 10.453, "alpha": 79.82, "beta": 78.66, "gamma": 81.54}, "sites": [["Cu", "2i", 0.0796, 0.1631, 0.472], ["Cu", "2i", 0.1755, 0.6053, 0.7564], ["Cu", "2i", 0.3604, 0.9185, 0.9714], ["Cu", "2i", 0.4153, 0.3222, 0.2648], ["C", "2i", 0.0556, 0.1429, 0.094], ["C", "2i", 0.1773, 0.6031, 0.3701], ["C", "2i", 0.217, 0.016, 0.23], ["C", "2i", 0.2371, 0.0893, 0.7205], ["C", "2i", 0.2599, 0.4675, 0.0208], ["C", "2i", 0.3068, 0.4517, 0.5151], ["C", "2i", 0.3425, 0.9211, 0.5902], ["C", "2i", 0.4159, 0.3358, 0.876], ["N", "2i", 0.0002, 0.2087, 0.2033], ["N", "2i", 0.1061, 0.1257, 0.2921], ["N", "2i", 0.117, 0.6657, 0.4807], ["N", "2i", 0.1915, 0.0212, 0.1052], ["N", "2i", 0.2029, 0.5664, 0.5756], ["N", "2i", 0.2305, 0.0598, 0.5989], ["N", "2i", 0.2804, 0.4578, 0.8911], ["N", "2i", 0.297, 0.4688, 0.3859], ["N", "2i", 0.3461, 0.9776, 0.7832], ["N", "2i", 0.3732, 0.3605, 0.0821], ["N", "2i", 0.4155, 0.8677, 0.6973], ["N", "2i", 0.4748, 0.2736, 0.9873], ["H", "2i", -0.004, 0.1812, 0.0062], ["H", "2i", 0.135, 0.6552, 0.2774], ["H", "2i", 0.1634, 0.1932, 0.7627], ["H", "2i", 0.1604, 0.5524, 0.07], ["H", "2i", 0.3186, 0.9338, 0.2744], ["H", "2i", 0.3696, 0.8587, 0.5055], ["H", "2i", 0.3909, 0.3552, 0.5642], ["H", "2i", 0.4715, 0.2935, 0.7832]], "relaxed_in": "r²SCAN+rVV10", "starting_structure": "a measured one from the Crystallography Open Database"}, "ground_state": {"method": "r²SCAN+rVV10", "program": "dft", "energy_above_hull_meV_per_atom": 212, "magnetic_order": "none"}, "notes_on_the_results": {"notes": ["Holes, whose edge lies at Γ: 2.16 mₑ at 22° from [1−11], 2.35 at 22° from [1−1−1] and 68 at 17° from [110], with a harmonic mean of 3.32. Within the layers the mass runs from 2.16 mₑ at 22° from [1−11] to 2.35 at 22° from [1−1−1], with a harmonic mean of 2.25. Their density-of-states mass, with all bands and valleys, is 5.55 mₑ. At the edge's own wavevector, the next band lies 0.09 eV lower. Among the states within 0.1 eV of the edge, that vertical distance falls to about 0.03 eV.", "HSE06 puts the valence top near k = (0.18, 0.17, −0.04), so the holes' masses may differ from these.", "The gap of these bands, 2.14 eV, is well under HSE06's with spin–orbit coupling, 3.60, so their edges may be other states than the real ones, or have other shapes.", "The remaining notes are on the crystal's structure and ground state.", "Its volume ends 8% smaller than in the measured structure from which it began. The calculation leaves out thermal and zero-point expansion."], "on_the_method": {"known_error": "We have no test on bands as narrow as its holes', whose masses depend strongly on the functional, and whose real carriers often hop as small polarons."}}, "run_times": {"this_property": ["r²SCAN+rVV10 single point with band energies, 6 runs (64 atoms, 18 k-points): from 12 s (bands at 1 k-point) to 1.9 min (bands at 320 k-points) on 16 vCPUs (AMD EPYC), summing to 6.8 min.", "BoltzTraP2, band interpolation and Boltzmann transport (64 atoms, 10 bands, 576 irreducible k-points): 8 s on 4 vCPUs (AMD EPYC).", "Together these used 1.8 vCPU-hours."]}}